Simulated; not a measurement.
{"formula": "Zr2Fe", "space_group": "I4/mcm", "property": "surface energy and work function", "of": {"face": "(2 1 1)", "termination": "Fe, with Zr at 0.22 Å beneath it as cut"}, "method": {"name": "r²SCAN on a slab", "program": "dft", "known_error": "In our r²SCAN tests on four faces of Fe and Ni, work functions were 0.25 to 1.0 eV too low, and Fe's mean surface energy matched measurement; other magnets' are untested."}, "notes": ["The slab was started in the crystal's magnetic order, and no other was tried at the face.", "The surface stress is rough: in our test on one face of a metal, it went from 0.8 to 1.9 N/m with the mesh and the thickness.", "The moments are sizes, for each element's outermost atoms, however deep those lie. Each is within a sphere whose radius is about 0.4 of its atom's shortest bond, so a change in that bond at the face changes the value by that alone.", "The cut breaks 29.3 Zr–Zr (3.06 to 3.50 Å), 18.1 Zr–Fe (2.80 Å) and 2.3 Fe–Fe (2.60 Å) bonds per nm², for the two new faces together.", "The slab is bare and stoichiometric. A learned potential (PET-OMat) chose its cut and starting positions, from which r²SCAN relaxed it. A reconstruction may have been missed, and no other thickness was tried.", "The remaining notes are on the crystal's structure and ground state.", "r²SCAN puts the magnetic metals Cr, Fe and Co too low in energy beside many of their compounds, so one that has been made can seem unstable, most of all where that element is among its competing phases.", "r²SCAN can give a metal moments that are too large, or that the real one lacks, and can choose the wrong order."], "caution": "The crystal's structure or ground state is in some doubt; see the notes after the results.", "values": {"surface_energy_J_per_m2": 1.72, "work_function_eV": 3.8, "tensile_surface_stress_averaged_over_directions_N_per_m": 0.9, "outer_atoms_move_out_from_slab_middle_A": {"Fe": -0.05}, "moment_within_spheres_of_topmost_atoms_μB": {"Fe": 2.75}, "their_moment_within_spheres_in_the_crystal_μB": {"Fe": 2.26}}, "structure": {"cell": {"a": 6.626, "c": 5.197}, "sites": [["Zr", "8h", 0.1642, 0.6642, 0], ["Fe", "4a", 0, 0, 0.25]], "relaxed_in": "r²SCAN", "starting_structure": "a measured one from the Crystallography Open Database", "slab": {"atoms": 30, "thickness_A": 12.9, "surface_cell": {"a": 5.36, "b": 8.42, "gamma": 100.8}}}, "ground_state": {"method": "r²SCAN", "program": "dft", "energy_above_hull_meV_per_atom": 112, "magnetic_order": "ferromagnetic"}, "notes_on_the_results": {"notes": ["The remaining notes are on the crystal's structure and ground state.", "Its cell's c ends 7% shorter than in the measured structure from which it began, which is beyond the usual error."]}, "run_times": {"this_property": ["The learned potential PET-OMat, first guess at the structure, which DFT may not use (6 atoms): 11 s on 4 vCPUs (AMD EPYC).", "The learned potential PET-OMat, screening and relaxations of candidate slabs, 4 runs (at most 96 atoms): from 31 s (1 face) to 3.0 min (13 faces) on 16 vCPUs (AMD EPYC), summing to 5.2 min.", "r²SCAN relaxation in a fixed cell, 4 runs (spin-polarised, cell with vacuum): from 65 s (18 atoms, 49 k-points, 6 steps) to 4.9 min (36 atoms, 28 k-points, 12 steps) on 16 vCPUs (AMD EPYC), summing to 11 min.", "r²SCAN single point, 8 runs (spin-polarised): from 32 s (6 atoms, 1,694 k-points) to 3.3 min (36 atoms, 66 k-points, cell with vacuum) on 16 vCPUs (AMD EPYC), summing to 12 min.", "Together these used 7.5 vCPU-hours.", "These runs were for 4 cuts of its faces together."]}}